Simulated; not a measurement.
{"formula": "AgHf4N3", "space_group": "R-3m", "property": "relaxed structure and formation energy", "method": {"name": "r²SCAN", "program": "dft", "known_error": "On compounds other than oxides and halides in our tests, it missed measured formation enthalpies by 0.06 eV per atom and volumes by 1.6% on average. Its competing phases and elements may have used any of our builds. Put on one zero, their energies agreed within 0.13 meV per atom in nine of ten, but about one magnetic run in fifty ended in another state."}, "notes": ["A learned potential took the relaxation's first steps, and DFT finished it. No distortion of lower symmetry was looked for, except any that an order of spins or orbitals brings, so the crystal may be unstable against one.", "The values with spin–orbit coupling rest on a further run, with no atom moved. All the others leave it out.", "The hull is built from a list of measured and predicted phases of these elements, in the same method. Most of those were relaxed by a learned potential and then loosely by DFT, which in a few left the potential's cell as it was.", "In our tests the cohesive energies of 22 transition metals missed by 0.4 eV per atom on average, and a compound carries its elements' errors in proportion.", "The states at the Fermi level are averaged over about 0.1 eV.", "A label such as Hf1 counts that element's sites, in the structure's order.", "The formation energy is relative to fcc Ag, hcp Hf and N₂ molecules.", "Our list of phases has no other structure of this formula, so none was compared."], "values": {"formation_energy_eV_per_atom": -1.415, "energy_above_hull_meV_per_atom": 70, "cohesive_energy_eV_per_atom": 6.75, "band_gap_eV": 0.0, "states_at_fermi_level_per_eV_per_atom": 0.21, "unenhanced_sommerfeld_coefficient_mJ_per_K2_per_mol_of_atoms": 0.5, "density_g_per_cm3": 12.98, "volume_Å3_per_atom": 13.81, "magnetic_order": "none", "formation_energy_with_spin_orbit_eV_per_atom": -1.412, "band_gap_with_spin_orbit_eV": 0.0, "states_at_fermi_level_with_spin_orbit_per_eV_per_atom": 0.22, "dimensions_of_bonding": 3, "is_polar": false, "nearest_neighbours_Å": {"Hf–N": 2.22, "Ag–Hf": 2.98}, "neighbours": {"Ag": "6 Hf at 2.98 Å and 6 Ag at 3.20 Å [cuboctahedron]", "Hf1": "6 N (3 at 2.22 and 3 at 2.29 Å) and 12 Hf (3 at 3.13, 6 at 3.20 and 3 at 3.27 Å) [HfN₆ octahedron]", "Hf2": "3 N at 2.25 Å, 3 Ag at 2.98 Å and 9 Hf (3 at 3.13 and 6 at 3.20 Å)", "N1": "6 Hf at 2.29 Å", "N2": "6 Hf (3 at 2.22 and 3 at 2.25 Å)"}, "lowest_mixture_of_other_formulas": [{"formula": "Hf3N2", "space_group": "R-3m", "share_of_atoms": 0.625, "formation_energy_eV_per_atom": -1.608, "structure_is_from": "the Materials Project"}, {"formula": "HfN", "space_group": "P6_3/mmc", "share_of_atoms": 0.25, "formation_energy_eV_per_atom": -1.918, "structure_is_from": "OQMD"}, {"formula": "Ag", "share_of_atoms": 0.125}], "energy_above_that_mixture_meV_per_atom": 70}, "structure": {"cell": {"a": 3.203, "c": 37.303}, "sites": [["Ag", "3a", 0, 0, 0], ["Hf", "6c", 0, 0, 0.1304], ["Hf", "6c", 0, 0, 0.3961], ["N", "3b", 0, 0, 0.5], ["N", "6c", 0, 0, 0.236]], "relaxed_in": "r²SCAN", "before_relaxation": {"source": "a calculated one, made by putting other elements into a structure from the Materials Project or the Crystallography Open Database and relaxing it with the learned potential PET-OMat", "space_group": "R-3m", "cell": {"a": 3.209, "c": 37.511}, "sites": [["Ag", "3a", 0, 0, 0], ["Hf", "6c", 0, 0, 0.1305], ["Hf", "6c", 0, 0, 0.3966], ["N", "3b", 0, 0, 0.5], ["N", "6c", 0, 0, 0.2364]]}}, "notes_on_the_results": {"notes": ["Through its 6 N, Hf1 shares edges with 12 Hf, and corners with 6 Hf (Hf–N–Hf 179 to 180°). Through its 3 N, Hf2 shares edges with 3 Hf, and corners with 9 Hf (Hf–N–Hf 91 to 179°). That count leaves out Ag.", "The HfN in the mixture lies 39 meV per atom below a measured form, which is in space group Fm-3m (COD 1539063).", "No lower state came from starting with parallel spins.", "It has no gap, as the valence and conduction bands overlap, by at least 0.66 eV.", "With spin–orbit coupling it has no gap, as the valence and conduction bands overlap by at least 0.56 eV. Without it there is none, as they overlap by at least 0.66 eV. The two overlaps come from different k-points, so a change in them needn't all be the coupling's."]}, "run_times": {"relaxation_and_ground_state": ["r²SCAN single point, 5 runs (8 atoms): from 5 s (361 k-points, light settings) to 17 s (361 k-points, spin-polarised, light settings) on 4 vCPUs, summing to 52 s.", "r²SCAN relaxation (8 atoms, 361 k-points, 5 steps): 11 s on 4 vCPUs (AMD EPYC).", "r²SCAN single point with band energies, 3 runs (8 atoms, 432 k-points): from 8 s (bands at 31 k-points) to 25 s (bands at 208 k-points) on 4 vCPUs (Intel Xeon), summing to 43 s.", "r²SCAN single point with band energies (8 atoms, 432 k-points, bands at 722 k-points): 19 s on 16 vCPUs (Intel Xeon).", "r²SCAN single point with density of states (8 atoms, 196 k-points, 1,568-point k-mesh for the density of states): 8 s on 4 vCPUs (Intel Xeon 6975P-C).", "r²SCAN+SOC single point with density of states (8 atoms, 196 k-points, 1,568-point k-mesh for the density of states): 31 s on 4 vCPUs (AMD EPYC 9R45).", "r²SCAN+SOC single point with band energies (8 atoms, 196 k-points, bands at 10 k-points): 23 s on 4 vCPUs (Intel Xeon).", "Together these used 16 vCPU-minutes."]}}